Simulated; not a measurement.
{"formula": "BaB6", "space_group": "Pm-3m", "property": "the elastic constants, and the bulk, shear and Young's moduli", "method": {"name": "small strains, starting from the crystal as relaxed in BEEF-vdW", "program": "VASP 6.6.1", "run_in": "BEEF-vdW", "as_run": ["VASP strained the relaxed crystal, in BEEF-vdW."], "in_general": "The cell is strained slightly along each independent direction, its atoms are relaxed, and the elastic constants are read from the stresses, in the ground state's own method and magnetic order. The moduli are Hill's means for a dense polycrystal at 0 K. They say how a perfect crystal gives at first, and nothing of when it yields or breaks. Our DFT code, VASP or ABINIT gives the forces and stresses, and our own scripts fit the constants to them. Outside our DFT code they also relax the atoms, and they correct VASP's stress for its cutoff."}, "notes": ["VASP strained the relaxed crystal, in BEEF-vdW."], "structure": {"cell": {"a": 4.273}, "sites": [["Ba", "1a", 0, 0, 0], ["B", "6f", 0.205, 0.5, 0.5]], "relaxed_in": "BEEF-vdW", "starting_structure": "a measured one from the Crystallography Open Database"}, "values": {"bulk_modulus_in_GPa": 145, "shear_modulus_in_GPa": 131, "Young's_modulus_in_GPa": 302}, "notes_on_the_results": {"notes": ["Elastic constants in GPa (atoms relaxed under strains of about 2%): C₁₁ = 382, C₁₂ = 26.2, C₄₄ = 106.", "A polycrystal, by Hill's mean: bulk modulus 145 GPa, shear modulus 131 GPa, Young's modulus 302 GPa, Poisson's ratio 0.15."]}, "run_times": {"this_calculation": ["The learned potential PET-OMat, finite-difference Hessian to precondition DFT's relaxation, 2 runs (7 atoms): 11 s each on 4 vCPUs (AMD EPYC).", "VASP, BEEF-vdW relaxation in a fixed cell for the elastic constants, 2 runs (7 atoms, 16×16×16 k-mesh, 3 steps): 5.3 to 5.5 min each on 16 vCPUs (AMD EPYC).", "Together these used 2.9 vCPU-hours."]}}